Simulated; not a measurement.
{"fragment": "Al(N(CH3)2)2I", "formula": "AlC4H12N2I", "face": "Al₃Sc(111)", "about": "Part of a network of reactions for the thermal atomic layer deposition of Al3Sc on itself. The slab was cut from the crystal at rev-vdW-DF2's lattice (a = 4.094 Å), and is 7.3 Å thick, with its lowest 50% of atoms held and Al and Sc outermost. In rev-vdW-DF2 it had the lowest surface energy of 9 endings of 5 low-index faces that aren't polar, each in its smallest cell, at chemical potentials midway between those of the film's equilibria with its two neighbouring solids. In rev-vdW-DF2's tests of this slab with Cl, CO and an adatom, a finer k-mesh than the energies' moved an energy of adsorption by up to 0.03 eV (2.3%), a wider cell (where the site was the same) by 0.04 eV (2.8%), and more held layers by 0.11 eV (7.6%), where the percentages are of those energies' mean size.", "method": "Plane-wave PAW DFT. rev-vdW-DF2 made the structures and vibrations, from starts that learned potentials proposed, and r²SCAN+rVV10, optB88-vdW and RPBE are single points on those structures. optB88-vdW is close kin to rev-vdW-DF2, so their agreement shows little, and RPBE has no dispersion, so it binds large fragments too weakly. A star marks what is adsorbed. Each fragment is alone in its cell on a clean face, where a film that grows is crowded and rough. Energies are electronic, with no zero-point energy unless they say so. The slab is Al48Sc16, with its lowest 32 atoms held, in a cell of 1.16 nm² by 25 Å, with a dipole correction. Its k-mesh is 2×2 shifted for structures and 3×3 shifted for energies, which are extrapolated from a Gaussian smearing of 0.2 eV. Each energy had a search for lower electronic states. rev-vdW-DF2's also tested for a magnet, and the other methods have spin only where it found one. Free molecules and solids were relaxed in rev-vdW-DF2 too, in cells and meshes of their own, and each method has one cutoff for them and the slab. Atoms count as bonded within 1.22 times the sum of their covalent radii plus 0.1 Å, and hollows of different stacking aren't told apart. Wavenumbers are with the slab held still, so by the reduced mass the stretch of a bond to one of its atoms is too low, by up to about half where that atom is much the lighter.", "search": "The learned potential PET-MAD relaxed 64 starts, which were made by docking it at random sites. It then tried 32 changes to the lowest. Another learned potential relaxed 96 more starts. DFT relaxed 5 of the proposed structures.", "known_errors": ["Against 9 binding energies of H, O and small molecules on Ru, Rh and Ir, derived from measurements, the mean absolute error was 0.33 eV (29% of the mean size) in rev-vdW-DF2, 0.49 (43%) in r²SCAN+rVV10, 0.33 (29%) in optB88-vdW and 0.29 (25%) in RPBE. In rev-vdW-DF2, all of them were too strong. RPBE's error is mostly that of NH₃ and two alkanes, which it binds too weakly or not at all. In rev-vdW-DF2, 7 differences between them of over 0.2 eV (0.61 on average) were 25% off, and 100% had the right sign. So rev-vdW-DF2 missed our pass mark (0.2 eV and 25%, with differences under 50% off and 85% right in sign). Trends between faces are barely tested. No measured case had a halogen, a precursor or a large ligand, or was on Mo or a compound.", "In all 26 whole reactions that were checked against tabulated enthalpies (of metal halides, carbonyls and RuO₄), all four methods put the way from the gaseous precursor to the film too far uphill, by a mean 1.6 to 1.9 eV a molecule (47% to 57% of the mean size). Their spread doesn't show this error, and how it's shared among the steps is unknown.", "A random 75 early fragments were searched again, about three times as hard and from another seed. In rev-vdW-DF2 that found a state over 0.1 eV lower (3% of a mean formation energy) in 6 of them, by at most 0.8 eV. The larger ones among them had had about 50 to 65 starts on PET-MAD, where later ones have 112."], "first_starts_that_became_something_else_on_PET-MAD": {"Al(N(CH3)2)2* + I*": 2}, "adsorption_energy_eV": {"reaction": "Al(N(CH3)2)2I(g) → Al(N(CH3)2)2I*", "rev-vdW-DF2": -2.2, "r²SCAN+rVV10": -2.3, "optB88-vdW": -2.3, "RPBE": -0.58, "range": "1.72 eV, 93% of their mean size (0.10 eV without RPBE)", "signs": "agree"}, "formation_energy_eV": {"reaction": "Al(solid) + 4 CH4(g) + 2 NH3(g) + HI(g) → Al(N(CH3)2)2I* + 5.5 H2(g)", "rev-vdW-DF2": 0.09, "r²SCAN+rVV10": 0.45, "optB88-vdW": -0.31, "RPBE": 2.72, "range": "3.03 eV, 339% of their mean size (0.76 eV without RPBE)", "signs": "differ"}, "desorption": {"about": "Whole, by detailed balance with an ideal gas, assuming that every collision sticks with no barrier, on 15 sites a nm². It may react sooner. The adsorbate's atoms vibrate harmonically on a rigid slab, with imaginary modes and those under 50 cm⁻¹ raised to that, which understates the entropy of what is loosely bound.", "°C": [200, 300, 400], "rev-vdW-DF2_zero_point_change_on_adsorbing_eV": 0.04, "free_energy_of_adsorption_at_10_Pa_eV": {"rev-vdW-DF2": [-0.62, -0.29, 0.02], "r²SCAN+rVV10": [-0.71, -0.39, -0.07], "optB88-vdW": [-0.71, -0.39, -0.07]}, "log10_rate_constant_per_s": {"rev-vdW-DF2": [-2.8, 1.1, 3.8], "r²SCAN+rVV10": [-3.9, 0.3, 3.1], "optB88-vdW": [-3.9, 0.3, 3.1], "range": [1.1, 0.8, 0.7]}, "unbound_at_this_structure_or_too_weakly_bound_for_a_rate_in": ["RPBE"]}, "in_rev-vdW-DF2": {"bonded": "Al to 2 Al and 1 Sc; N to 1 Sc; N to 1 Al", "bonds_to_the_slab_Å": {"Al1–Al(s)": [2.71, 2.86], "Al1–Sc(s)": [2.94], "N6–Sc(s)": [2.39], "N15–Al(s)": [2.11]}, "own_bonds_Å": {"Al1–N6": 1.91, "C2–N6": 1.48, "N6–C7": 1.48, "Al1–N15": 1.94, "C11–N15": 1.48, "N15–C16": 1.48, "Al1–I20": 2.57}, "bader_charge_e": -0.77, "bader_charges_e": {"Al1": 1.71, "C2": 0.31, "N6": -1.4, "C7": 0.29, "C11": 0.29, "N15": -1.5, "C16": 0.29, "I20": -0.73}, "work_function_eV": {"clean": 4.43, "with_it": 4.2}, "d_band_centre_of_the_bonded_atoms_when_clean_eV": 1.95, "largest_move_of_a_slab_atom_Å": 0.36, "wavenumbers_cm-1": "22 29 62 74 116 122 154 165 173 178 191 213 231 243 294 298 308 325 357 391 412 431 522 561 886 895 1011 1017 1067 1074 1080 1087 1122 1126 1197 1200 1379 1384 1399 1408 1409 1414 1420 1427 1431 1442 1447 1455 2856 2865 2872 2901 2918 2925 2943 2954 2972 2992 3014 3034", "poses_and_their_eV_above_it_on_the_structures_mesh": [["Al to 2 Al and 1 Sc; N to 1 Sc; N to 1 Al", 0.0], ["Al to 2 Al and 1 Sc; N to 1 Sc; N to 1 Al", 0.03], ["Al to 2 Al and 1 Sc; N to 1 Al; N to 1 Sc", 0.04]], "structure_Å": "Al1 0.00 0.00 2.33; C2 2.87 -0.24 3.07; H3 2.70 -0.12 4.15; H4 3.75 -0.90 2.94; H5 3.13 0.73 2.63; N6 1.71 -0.84 2.39; C7 1.58 -2.22 2.94; H8 0.69 -2.73 2.55; H9 1.50 -2.20 4.04; H10 2.47 -2.82 2.66; C11 -1.23 2.52 2.92; H12 -1.28 2.45 4.02; H13 -1.30 3.60 2.64; H14 -2.11 2.00 2.52; N15 0.03 1.94 2.42; C16 1.13 2.62 3.14; H17 1.14 2.34 4.21; H18 2.10 2.38 2.70; H19 1.00 3.71 3.07; I20 -1.63 -0.91 4.09; Sc(s) 1.70 -0.62 0.01; Al(s) -1.21 -0.61 -0.01; Al(s) 0.28 2.03 0.33"}, "doubts": ["Some of these results are doubtful; see the notes after them."], "notes_on_the_results": {"doubts": ["In DFT 2 of its 5 starts didn't stay whole, and the lowest of those became Al(N(CH3)2)2* + I*, so this minimum may be a high and short-lived one, whose energy is no guide to how strongly the face binds it."]}, "run_times": ["a search for a fragment's poses with the learned potential PET-MAD (84 atoms): 301 s on 16 vCPUs (AMD EPYC).", "relaxations with a learned potential, and not DFT (84 atoms): 27 s on one shared H100.", "rev-vdW-DF2 relaxation of a slab, 6 runs (64 to 84 atoms): 17 to 225 s each on 16 vCPUs (AMD EPYC).", "rev-vdW-DF2 single point on a slab, with a search for lower electronic states, 3 runs (64 to 84 atoms): 14 to 307 s each on 16 vCPUs (AMD EPYC).", "r²SCAN+rVV10 single point on a slab, with a search for lower electronic states, 2 runs (64 to 84 atoms): 59 to 245 s each on 16 vCPUs (AMD EPYC, Intel Xeon).", "optB88-vdW single point on a slab, with a search for lower electronic states, 2 runs (64 to 84 atoms): 23 to 53 s each on 16 vCPUs (AMD EPYC).", "RPBE single point on a slab, with a search for lower electronic states, 2 runs (64 to 84 atoms): 12 to 24 s each on 16 vCPUs (AMD EPYC).", "rev-vdW-DF2 force constants of an adsorbate by finite differences in the DFT code, 4 runs (84 atoms): 258 to 1,069 s each on 16 vCPUs (AMD EPYC, Intel Xeon)."]}